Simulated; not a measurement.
{"formula": "TaFeOsAl", "space_group": "F-43m", "property": "orbital make-up of the electronic states", "method": {"name": "r²SCAN, with Löwdin's projections of the states", "program": "our DFT code", "known_error": "In our tests on 61 crystals, our DFT code and VASP agreed within 0.05 eV on a centre and 1 point on a share nine times in ten, but another choice of orbitals often changes a share by 10 to 60% of itself, and typically moves a centre by 0.1 eV, or by 0.3 for an early metal's d and 0.7 for a metal's p."}, "notes": ["Our DFT code projects the states on free atoms' orbitals, made orthogonal by Löwdin's method, and our own script averages over energy, so counts and shares are approximate.", "A shell's centre is the mean energy of the middle 80% of its filled states, over all its element's atoms, and its marks are the means around their 10% and 90% points. Its count includes its share of the bonds, so a formally empty shell has one too.", "Energies are from the valence-band top, and states are counted down to −12 eV, or −17 for Ta 5d and Al 3p. A shell may have gaps between its marks, so its centre is a mean and needn't be a level. Weight in a distant band can pull a mark far out, and the centre too.", "The shares of the highest filled and the lowest empty state are means over any states that are degenerate with them. Those within 0.3 eV can differ, since a flatter band nearby can outweigh that state.", "The rest of the states lies in shells that aren't named, such as most elements' outer s, or in no orbital, as between the atoms. Most metals' empty p shells aren't projected on, so their neighbours' counts and shares take in part of that weight.", "These states are calculated without spin–orbit coupling, which would split Os 5d and Ta 5d.", "The remaining notes are on the crystal's structure and ground state.", "r²SCAN puts the magnetic metals Cr, Fe and Co too low in energy beside many of their compounds, so one that has been made can seem unstable, most of all where that element is among its competing phases.", "In an intermetallic compound, boride, carbide or silicide of a transition metal, the gap in r²SCAN can be too wide as well as too narrow."], "values": {"filled_shells": {"Ta 5d": {"electrons_per_atom": 3.9, "centre_eV": -3.4, "lower_mark_eV": -5.9, "upper_mark_eV": -1.6}, "Fe 3d": {"electrons_per_atom": 7.0, "centre_eV": -1.67, "lower_mark_eV": -3.8, "upper_mark_eV": -0.7}, "Os 5d": {"electrons_per_atom": 7.1, "centre_eV": -3.2, "lower_mark_eV": -5.3, "upper_mark_eV": -1.2}, "Al 3p": {"electrons_per_atom": 2.4, "centre_eV": -3.94, "lower_mark_eV": -6.7, "upper_mark_eV": -1.4}}, "shares_within_0.3_eV_of_the_valence_band_top_percent": {"Fe 3d": 52, "Os 5d": 23, "Ta 5d": 16, "Al 3p": 2, "the rest": 7}, "shares_within_0.3_eV_of_the_conduction_band_bottom_percent": {"Ta 5d": 72, "Fe 3d": 18, "Os 5d": 3, "Al 3p": 2, "the rest": 4}, "shares_of_the_highest_filled_state_percent": {"Fe 3d": 47, "Ta 5d": 23, "Os 5d": 22, "the rest": 8}, "shares_of_the_lowest_empty_state_percent": {"Ta 5d": 97, "the rest": 3}}, "structure": {"cell": {"a": 6.056}, "sites": [["Ta", "4a", 0, 0, 0], ["Fe", "4c", 0.25, 0.25, 0.25], ["Os", "4d", 0.75, 0.75, 0.75], ["Al", "4b", 0.5, 0.5, 0.5]], "relaxed_in": "r²SCAN", "starting_structure": "a calculated one from the Open Quantum Materials Database"}, "ground_state": {"method": "r²SCAN", "program": "our DFT code", "energy_above_hull_meV_per_atom": 7, "magnetic_order": "none"}, "run_times": {"this_property": ["Our DFT code, r²SCAN single point with density of states (4 atoms, 9×9×9 k-mesh, 16×16×16 k-mesh for the density of states): 8 s on 4 vCPUs (AMD EPYC)."]}}